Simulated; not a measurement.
{"formula": "La2Ni2Zn3Al", "space_group": "Cm", "property": "plasma frequency and Fermi velocity", "method": {"name": "r²SCAN", "program": "The DFT code and BoltzTraP2 26.3.1", "known_error": "In our tests on 28 metals, its plasma frequencies missed the measured ones by 13% in the median and were mostly too high, most of all in the magnets Fe and FeSn, at 1.7 and 2.6 times the measured."}, "notes": ["BoltzTraP2 interpolated the bands from 2731 irreducible k-points. The sums over the Fermi surface are at 300 K, without spin–orbit coupling. The plasma frequency is Drude's, unscreened. All electrons are taken to have one mean free path λ, which isn't calculated. Correlations that make electrons heavier are left out."], "values": {"plasma_frequency_eV": 3.18, "rms_fermi_velocity_1e5_m_per_s": 4.38, "resistivity_times_mean_free_path_1e-16_ohm_m2": 22.7, "lowest_plasma_frequency_eV": 2.5, "highest_plasma_frequency_eV": 3.7, "resistivity_times_mean_free_path_along_best_axis_1e-16_ohm_m2": 17.6, "resistivity_times_mean_free_path_along_worst_axis_1e-16_ohm_m2": 33.7}, "structure": {"cell": {"a": 9.773, "b": 4.165, "c": 7.312, "beta": 90.02}, "sites": [["La", "2a", 0, 0, 0], ["La", "2a", 0.1052, 0, 0.4909], ["Ni", "2a", 0.2637, 0, 0.9838], ["Ni", "2a", 0.8349, 0, 0.4951], ["Zn", "2a", 0.3855, 0, 0.2965], ["Zn", "2a", 0.3905, 0, 0.6837], ["Zn", "2a", 0.7175, 0, 0.1863], ["Al", "2a", 0.7196, 0, 0.7985]], "relaxed_in": "r²SCAN", "starting_structure": "a calculated one from the Open Quantum Materials Database"}, "ground_state": {"method": "r²SCAN", "program": "dft", "energy_above_hull_meV_per_atom": 17, "magnetic_order": "none"}, "notes_on_the_results": {"notes": ["The plasma frequency is 3.70 eV along b, 3.23 at 3° from the normal to the ab plane and 2.50 at 3° from a, with a root mean square of 3.18. On their own k-mesh, these sums have 0.37 states per eV and atom at the Fermi level.", "The resistivity times λ is 17.6 × 10⁻¹⁶ Ω m² along b, 22.1 at 4° from the normal to the ab plane and 33.7 at 4° from a, with a harmonic mean of 22.7."]}, "run_times": {"this_property": ["r²SCAN single point with band energies, 8 runs (8 atoms, 288 k-points): from 13 s (bands at 148 k-points) to 46 s (bands at 1,366 k-points) on 16 vCPUs (AMD EPYC), summing to 3.7 min.", "BoltzTraP2, band interpolation and Boltzmann transport, 4 runs (8 atoms, 5 bands): from 3 s (148 irreducible k-points) to 41 s (2,731 irreducible k-points) on 4 vCPUs (AMD EPYC), summing to 55 s.", "Together these used 63 vCPU-minutes."]}}